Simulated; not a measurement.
{"formula": "Ag2In2GeSe6", "space_group": "Cc", "property": "the band gap in LAK, TASK, mTASK or HLE17, semilocal stand-ins for a hybrid", "method": {"name": "a meta-GGA made for gaps, starting from the crystal as relaxed in r²SCAN+rVV10", "program": "VASP 6.6.1", "settings": {"functional": "LAK"}, "run_in": "LAK", "in_general": "Each meta-GGA is self-consistent on the ground state's structure and magnetic order, without spin–orbit coupling. Against measured gaps, our mean signed errors for s–p semiconductors and for insulators over 4.5 eV were: TASK +0.1 and −0.5 eV, mTASK +0.4 and +0.5, LAK −0.2 and −2.4, HLE17 −0.3 and −1.7, and r²SCAN −0.6 and −2.5. All were low for oxides with empty d shells, and TASK averaged −0.7 in oxides and fluorides. VASP gives the levels, and our own scripts find the band edges. Any check in GPAW calls Libxc through a wrapper of our own for LAK and HLE17, and makes some of its PAW files afresh."}, "values": {"band_gap_in_LAK_in_eV": 1.13, "excess_of_the_least_direct_gap_over_the_band_gap_in_LAK_in_eV": 0}, "structure": {"cell": {"a": 12.758, "b": 7.512, "c": 12.707, "beta": 109.69}, "sites": [["Ag", "4a", 0, 0.0906, 0], ["Ag", "4a", 0.2044, 0.2883, 0.6659], ["In", "4a", 0.0231, 0.4051, 0.3102], ["In", "4a", 0.3406, 0.0632, 0.0084], ["Ge", "4a", 0.2747, 0.2364, 0.2502], ["Se", "4a", 0.0135, 0.2612, 0.4942], ["Se", "4a", 0.1953, 0.0082, 0.8072], ["Se", "4a", 0.1967, 0.2666, 0.0567], ["Se", "4a", 0.2305, 0.4863, 0.3374], ["Se", "4a", 0.3941, 0.2347, 0.6217], ["Se", "4a", 0.4674, 0.2455, 0.2949]], "relaxed_in": "r²SCAN+rVV10", "starting_structure": "a measured one from the Crystallography Open Database"}, "notes_on_the_results": {"notes": ["Band gap in LAK, by VASP, on the structure that r²SCAN+rVV10 gave: 1.13 eV, direct, at Γ.", "Band gap in r²SCAN+rVV10 itself, by our DFT code in the ground state: 0.77 eV, direct, at Γ."]}, "run_times": {"this_calculation": ["VASP, LAK ground state and band-edge search (22 atoms, 32 k-points): 29 min on 16 vCPUs (AMD EPYC)."]}}